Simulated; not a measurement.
{"formula": "Hf3AsP2", "space_group": "P6_3/mmc", "property": "plasma frequency and Fermi velocity", "method": {"name": "r²SCAN", "program": "The DFT code and BoltzTraP2 26.3.1", "known_error": "In our tests on 28 metals, its plasma frequencies missed the measured ones by 13% in the median and were mostly too high, most of all in the magnets Fe and FeSn, at 1.7 and 2.6 times the measured."}, "notes": ["BoltzTraP2 interpolated the bands from 9537 irreducible k-points. The sums over the Fermi surface are at 300 K, without spin–orbit coupling. The plasma frequency is Drude's, unscreened. All electrons are taken to have one mean free path λ, which isn't calculated. Correlations that make electrons heavier are left out."], "structure": {"cell": {"a": 3.728, "c": 18.386}, "sites": [["Hf", "2a", 0, 0, 0], ["Hf", "4f", "1/3", "2/3", 0.1575], ["As", "2b", 0, 0, 0.25], ["P", "4f", "1/3", "2/3", 0.5807]], "relaxed_in": "r²SCAN", "starting_structure": "a calculated one from the Alexandria database"}, "values": {"plasma_frequency_eV": 4.18, "rms_fermi_velocity_1e5_m_per_s": 5.67, "resistivity_times_mean_free_path_1e-16_ohm_m2": 16.5, "lowest_plasma_frequency_eV": 4.07, "highest_plasma_frequency_eV": 4.4, "resistivity_times_mean_free_path_along_best_axis_1e-16_ohm_m2": 15.0, "resistivity_times_mean_free_path_along_worst_axis_1e-16_ohm_m2": 17.4}, "ground_state": {"method": "r²SCAN", "program": "dft", "energy_above_hull_meV_per_atom": 53, "magnetic_order": "none"}, "notes_on_the_results": {"notes": ["The plasma frequency is 4.07 eV in the ab plane and 4.40 along c, with a root mean square of 4.18. On their own k-mesh, these sums have 0.38 states per eV and atom at the Fermi level.", "The resistivity times λ is 17.4 × 10⁻¹⁶ Ω m² in the ab plane and 15.0 along c, with a harmonic mean of 16.5."]}, "run_times": {"this_property": ["r²SCAN single point with band energies (12 atoms, 363 k-points, bands at 40 k-points): 41 s on 4 vCPUs (Intel Xeon).", "r²SCAN single point with band energies, 20 runs (12 atoms, 363 k-points): from 20 s (bands at 108 k-points) to 2.1 min (bands at 1,363 k-points) on 16 vCPUs (Intel Xeon), summing to 20 min.", "BoltzTraP2, band interpolation and Boltzmann transport, 5 runs (12 atoms, 11 bands): from 6 s (40 irreducible k-points) to 20 s (1,350 irreducible k-points) on 4 vCPUs (AMD EPYC), summing to 51 s.", "BoltzTraP2, band interpolation and Boltzmann transport, 2 runs (12 atoms, 11 bands): 63 s (3,552 irreducible k-points) and 10 min (9,537 irreducible k-points) on 32 vCPUs (AMD EPYC).", "Together these used 11 vCPU-hours."]}}